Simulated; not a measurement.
{"title": "HF breaking the last Si–O back bond of (*O)SiF₃, with NH₃ as the proton's relay, on amorphous SiO₂ with 1.4 free OH per nm² (after 2 HF), at site 1", "sort": "cleavage of the last back bond", "process": "chemical etching, by neutral molecules or atoms in a vacuum, with no ions, light or solvent", "equation": "(*O)SiF₃ + HF(g) + NH₃(g) → *OH + NH₃(g) + SiF₄(g)", "notation": "A star marks an atom that is bound to the rest of the solid, a dot a dangling bond, and (g) one molecule or atom in the gas.", "surface": "amorphous SiO₂ with 1.4 free OH per nm². On the reacting Si atom, F took the place of OH. The surface had already been through (*O)₃SiF + HF(g) → (*O)₂SiF₂ + *OH. Then came (*O)₂SiF₂ + HF(g) → (*O)SiF₃ + *OH. Each earlier step gave the lowest such product that a search found, whatever its barrier. The values are those of this slab's site 1 alone, and a glass's other sites can differ widely, even with the same formula.", "molecules": ["HF, hydrogen fluoride", "NH₃, ammonia"], "series": [{"series": "A molecule breaks one of a surface atom's bonds (the etchant: HF; the surface: amorphous SiO₂ with 1.4 free OH per nm²; the site: 1; the bond: to *O (a back bond); the atom's end groups: F₃; the atom's bonds to the solid: 1; the earlier steps: 2 × HF)", "what_changes": "the proton's relay", "here": "NH₃"}, {"series": "A molecule breaks one of a surface atom's bonds (the etchant: HF; the proton's relay: NH₃; the atom's end groups: F₃; the atom's bonds to the solid: 1; the earlier steps: 2 × HF; the kind of bond: one to the solid)", "what_changes": "the surface and its site", "here": "amorphous SiO₂ with 1.4 free OH per nm²; site 1; (*O)SiF₃; bond to *O (a back bond)"}, {"series": "A molecule breaks one of a surface atom's bonds (the etchant: HF; the proton's relay: NH₃; the surface: amorphous SiO₂ with 1.4 free OH per nm²; the site: 1; the atom's end groups at first: F; the kind of bond: one to the solid; the earlier steps' gas: HF)", "what_changes": "the number of earlier steps on that atom", "here": "2, (*O)SiF₃, bond to *O (a back bond)"}], "method": {"slab": "The slab was cut from a glass that the learned potential PET-MAD-S 1.6 quenched from the melt, and that r²SCAN+rVV10 relaxed to zero stress. Its lower part is held, and the cut bonds there are capped with H or OH. That potential chose which silanols to condense, and annealed the top, and r²SCAN+rVV10 then chose among several forms. For this record DFT relaxed all but the 34 held atoms of the slab's 98 (Si₂₉H₉O₅₇F₃), in a periodic cell of 12.05 by 12.04 Å at 91° (1.45 nm²) that is 25 Å high. The cell's sides and the held atoms' places were set beforehand, with our DFT code, another plane-wave PAW code.", "dft": "Plane-wave PAW DFT in VASP 6.6.1, with a cutoff of 500 eV, the Γ point alone, Gaussian smearing of 0.01 eV and a dipole correction. Each gas is one molecule in a box, at the same cutoff. The PAW datasets are VASP's F_GW_new, H_GW, N_GW_new, O_GW_new and Si, whose projectors are applied in real space on slabs. Structures were converged on r²SCAN+rVV10's own forces, to 0.03 eV/Å unless a doubt says otherwise, by our optimiser, in which a learned potential only chooses the next point. Each energy is then a single point from a fresh start, with its total moment held at a whole number. Where a closed shell on a slab had orbitals that polarise easily, or a narrow gap, a start with opposed moments was tried too, and a triplet if that won, if the gap was narrow or, in r²SCAN+rVV10, if one atom had filled and empty levels close together. A molecule with a small gap was tried at other total moments. Other methods began from r²SCAN+rVV10's moments, and on a slab kept an open shell's total. The lowest state is given, and that search can miss a lower one. The values in HSE06-D3(BJ), rev-vdW-DF2 and RPBE are such single points on r²SCAN+rVV10's structures, and not those methods' own minima or saddles. RPBE has no dispersion term, so can put a state that dispersion binds, as it does a large adsorbed molecule, far too high. Short launches in RPBE start each run, seed its spins, and print the charges of r²SCAN+rVV10's orbitals, which they then hold still. Their energies and forces, of which VASP can warn, aren't used. HSE06's exact exchange is on VASP's coarser grid (PRECFOCK = Fast), which by an estimate puts about 1% of such cases off by 0.02 to 0.05 eV, or over 10% of a small value.", "search": "Paths were searched with the potential PET-MAD (PET-MAD-S 1.6, learned from r²SCAN without spin), with D3(BJ) added. From 1 choice of reacting atoms it relaxed 179 poses with the bonds half made, tried to climb from 36 of them to saddles, and drove the bonds from 16 other starts, and found 18 paths, repeats included. 2 of the lowest paths were then tried in DFT. The record gives one that runs downhill from the gas if there is one, and otherwise the lowest, preferring those without side reactions. Each saddle has a negative curvature in DFT, and was followed down on both sides. A lower path, or another reaction altogether, may exist. Any barrier between the gas and the path's start wasn't searched for in DFT. Beside those counts, a second search from 40 new starts, with another learned potential, offered DFT two further paths. The path that is given came from it. The lowest product was also sought by a second search, from new starts. Adsorbed forms were then sought again, by 234 relaxations on PET-MAD, this time also keeping those in which a proton passes to a base. DFT relaxed 2 of the new forms, which gave the adsorbed complex.", "clusters": "A value “on a cluster” is the slab's in HSE06-D3(BJ), plus the named method's less HSE06-D3(BJ)'s on H7F4NOSi2, which is cut from each structure around the reacting atoms, with H on its 3 cut bonds. A gas is its own cluster. Those runs are PySCF's, all-electron and scalar-relativistic (X2C), with density fitting and no counterpoise correction. The functionals are in x2c-TZVPPall with added diffuse functions, and the VV10 and rVV10 terms are evaluated on densities that were converged without them. CCSD(T) is on restricted Hartree–Fock orbitals in x2c-TZVPPall, with a frozen core, and without the empty natural orbitals that MP2 and HSE06 hardly fill. MP2 adds those orbitals and the step to x2c-QZVPPall with diffuse functions, without extrapolating. Whatever the cluster leaves out, such as most of a molecule's binding by dispersion, stays the hybrid's. In six steps of deposition, ωB97M-V's values on a cluster lay a mean 0.07 eV (6%) from its values on the whole slab in our DFT code, mostly binding more, and 0.19 eV (25%) for one adsorption.", "zero_point_terms": "They are harmonic, from the vibrations of 12 atoms at and around the reacting bonds, with all the others held. DFT's are from central differences of 0.03 Å, which soften the turning of an X–H, so that a free H₂'s or HF's reads up to about 200i cm⁻¹. "}, "known_errors": ["Where 17 saddles from the same search were set against experiments, mostly for small molecules on silicon and metals, r²SCAN+rVV10's energy from the gas was off by 0.38 eV on average (70% of their mean size), and too low in 16. Against seven measured activation energies of eliminations from silanes, halodisilanes and germanes in the gas, r²SCAN+rVV10 with zero-point terms was off by 0.18 eV on average (8%), and missed our mark on the changes between like reactions (0.28 eV off, or about 100% of their mean size). On those molecules ωB97M-V (7%) and CCSD(T) (5%) met our marks. The highest step of one atom's removal didn't predict the measured activation energies of eight whole etches of Si and SiO₂, and missed our mark. Three of those, all by halogens or their atoms, had a stage for which no path to a stable product was found, and the other five were off by 0.8 eV on average (about 80%). These checks, and any counts of repeated searches, are from calculations in our DFT code, another code. The quickest 26 of 28 steps that were searched afresh in both codes had the same sort of outcome, though in one a search found only a part of the path. Their r²SCAN+rVV10 barriers and other energies differed by a mean 0.018 eV (under 2%), and by at most 0.05 eV but for two reaction energies (0.13 and 0.28 eV), whose searches probably found different products. The other 2 weren't compared.", "In a random 44 steps with a whole barrier, a harder search from another seed moved that by a mean 0.04 eV (3%), and lowered no highest saddle by over 0.05 eV, but in two it found only a barrier 0.3 or 0.5 eV (5 or 48%) higher. Of eight with a partial or stray path, it lowered one by 1.05 eV (75% of those barriers' mean). Of 11 with no barrier, it gave a saddle in one. ", "Energies are electronic ones, extrapolated to no smearing, with no zero-point, thermal or entropy terms and no spin–orbit coupling. They hold for this slab and coverage, and the slab's size wasn't varied for this case.", "A lower adsorbed form may still lie nearby. ", "A surface that earlier steps prepared may not be in its lowest form. "], "doubts": ["This is one patch of 1.5 nm² of one glass, whose sites differ from each other and from other patches'. It has strained small rings, and hollows about 5 Å deep. Its two silanols are a vicinal pair, with no hydrogen bond. One top Si is strongly flattened, and may be unusually reactive.", "Some of these results are doubtful; see the notes after them."], "reacting_bonds": {"mechanism_searched": "The reacting Si atom gains F, and the O atom from which it parts gains H. The proton goes by way of NH₃, which takes it and gives up one of its own.", "site_and_mechanism": "by a relay", "bonds_to_form": ["Si79–F99", "N101–H100", "O70–H102"], "bonds_to_break": ["F99–H100", "N101–H102", "Si79–O70"]}, "outcome": "One saddle was found on the path. The step's largest rise is from the path's start to the products apart. The path's end is barely a minimum, and would hardly last.", "values": [{"quantity": "barrier, for a later part of the step", "definition": "The energy of the saddle less that of the path's start.", "eV": {"r²SCAN+rVV10": 0.49, "CCSD(T) on a cluster": 0.4, "HSE06-D3(BJ)": 0.47, "rev-vdW-DF2": 0.49, "RPBE": 0.35, "ωB97M-V on a cluster": 0.47}, "agreement": "The slab's 3 methods with dispersion span 0.02 eV, or 4% of r²SCAN+rVV10's value.", "zero_point_term_to_add_eV": {"r²SCAN+rVV10": -0.09}}, {"quantity": "saddle's energy from the gas, for a later part of the step", "definition": "The energy of the saddle less that of the reactants apart. It's negative where the saddle lies below the gas's level.", "eV": {"r²SCAN+rVV10": -1.18, "CCSD(T) on a cluster": -0.94, "HSE06-D3(BJ)": -1.01, "rev-vdW-DF2": -1.04, "RPBE": -0.4, "ωB97M-V on a cluster": -1.0}, "agreement": "The slab's 3 methods with dispersion agree on the sign, and span 0.17 eV, or 14% of r²SCAN+rVV10's value. RPBE, without dispersion, has the same sign as r²SCAN+rVV10.", "zero_point_term_to_add_eV": {"r²SCAN+rVV10": 0.17}}, {"quantity": "reverse barrier, for a part of the step", "definition": "The energy of the saddle less that of the path's end.", "eV": {"r²SCAN+rVV10": 0.01, "CCSD(T) on a cluster": 0.03, "HSE06-D3(BJ)": 0.02, "rev-vdW-DF2": 0.02, "RPBE": 0.05, "ωB97M-V on a cluster": 0.01}, "agreement": "The slab's 3 methods with dispersion span 0.01 eV.", "zero_point_term_to_add_eV": {"r²SCAN+rVV10": 0.0}}, {"quantity": "largest rise", "definition": "Each method's own largest rise from one state to a later one, between the reactants and the products, among the states that it calculated. In r²SCAN+rVV10 it's from the path's start to the products apart.", "eV": {"r²SCAN+rVV10": 1.71, "CCSD(T) on a cluster": 1.43, "HSE06-D3(BJ)": 1.59, "rev-vdW-DF2": 1.56, "RPBE": 0.4, "ωB97M-V on a cluster": 1.56}, "agreement": "The slab's 3 methods with dispersion span 0.15 eV, or 9% of r²SCAN+rVV10's value.", "zero_point_term_to_add_eV": {"r²SCAN+rVV10": -0.19}}, {"quantity": "adsorption energy", "definition": "The energy of the adsorbed complex less that of the reactants apart. It's negative where the gas binds, before it reacts. Only places near the reacting sites were searched.", "eV": {"r²SCAN+rVV10": -1.64, "CCSD(T) on a cluster": -1.29, "HSE06-D3(BJ)": -1.46, "rev-vdW-DF2": -1.53, "RPBE": -0.73, "ωB97M-V on a cluster": -1.38}, "agreement": "The slab's 3 methods with dispersion agree on the sign, and span 0.18 eV, or 11% of r²SCAN+rVV10's value. RPBE, without dispersion, has the same sign as r²SCAN+rVV10.", "zero_point_term_to_add_eV": {"r²SCAN+rVV10": 0.15}}, {"quantity": "reaction energy", "definition": "The energy of the products apart less that of the reactants apart. It's negative where the step releases energy. The surface after was relaxed from this path's end, and may not be in its lowest form.", "eV": {"r²SCAN+rVV10": 0.04, "CCSD(T) on a cluster": 0.09, "HSE06-D3(BJ)": 0.11, "rev-vdW-DF2": 0.03, "RPBE": -0.35, "ωB97M-V on a cluster": 0.09}, "agreement": "The slab's 3 methods with dispersion agree on the sign, and span 0.08 eV. RPBE, without dispersion, has the opposite sign to r²SCAN+rVV10.", "zero_point_term_to_add_eV": {"r²SCAN+rVV10": 0.06}}, {"quantity": "reaction energy before anything leaves", "definition": "The energy of the path's end less that of the reactants apart.", "eV": {"r²SCAN+rVV10": -1.19, "CCSD(T) on a cluster": -0.98, "HSE06-D3(BJ)": -1.04, "rev-vdW-DF2": -1.06, "RPBE": -0.44, "ωB97M-V on a cluster": -1.01}, "agreement": "The slab's 3 methods with dispersion agree on the sign, and span 0.15 eV, or 13% of r²SCAN+rVV10's value. RPBE, without dispersion, has the same sign as r²SCAN+rVV10.", "zero_point_term_to_add_eV": {"r²SCAN+rVV10": 0.17}}, {"quantity": "desorption energy of what leaves", "definition": "The energy of the products apart less that of the path's end. It includes the surface's relaxation afterwards, and no barrier to it was searched for.", "eV": {"r²SCAN+rVV10": 1.23, "CCSD(T) on a cluster": 1.07, "HSE06-D3(BJ)": 1.14, "rev-vdW-DF2": 1.09, "RPBE": 0.1, "ωB97M-V on a cluster": 1.11}, "agreement": "The slab's 3 methods with dispersion agree on the sign, and span 0.14 eV, or 11% of r²SCAN+rVV10's value. RPBE, without dispersion, has the same sign as r²SCAN+rVV10.", "zero_point_term_to_add_eV": {"r²SCAN+rVV10": -0.1}}], "notes": ["A separate search over sites and conformers found no product of this equation alone that lies more than 0.05 eV below this path's.", "No rate is given, since the barrier or the vibrations that were calculated don't support one."], "states": {"about": "All of these are r²SCAN+rVV10's, unless a key names another method. An atom's number is its place in the cell, and a bonded neighbour is any atom within about 1.3 times the sum of the covalent radii, which at a saddle can be a mere contact. Energies count from the surface before the step, with any arriving gas far away. An imaginary wavenumber is from DFT's curvature along a direction that the optimiser's model gave, so its size is roughly a lower limit. Stiff vibrations are the harmonic ones above 1300 cm⁻¹, of the atoms around the reacting bonds alone. A slab's gap and edges are those of the whole thin slab at its k-points, surface states and underside included, so they aren't the material's own. Where a molecule has no bound empty level, its LUMO is a state of its box. The dipole is the whole cell's, and is positive where its positive end is on top. Bader's charges are from VASP's smooth valence density, in basins that critic2 found, and in tests lay up to 0.23 e from those of our DFT code (about 6% of Si's, and 10% of H's). ", "in_order": [{"state": "the surface before the step", "is": "a minimum", "lengths_Å": {"Si79–O70": 1.59}, "bonded_neighbours_Å": {"O70": "Si79 1.59, Si72 1.63", "Si79": "F97 1.56, F94 1.57, F95 1.58, O70 1.59"}, "bader_charges_e": {"O70": -1.61, "Si79": 3.28}, "gap_eV": {"r²SCAN+rVV10": 5.65, "HSE06-D3(BJ)": 6.79}, "band_edges_from_the_vacuum_eV": {"r²SCAN+rVV10": {"highest_filled": -7.97, "lowest_empty": -2.32}, "HSE06-D3(BJ)": {"highest_filled": -8.91, "lowest_empty": -2.13}}, "dipole_e_Å": -0.83, "angles_deg": {"Si79–O70–Si72": 144}}, {"state": "the first arriving gas", "is": "a molecule of HF", "lengths_Å": {"F99–H100": 0.92}, "stiff_vibrations_per_cm": [4055], "bonded_neighbours_Å": {"F99": "H100 0.92", "H100": "F99 0.92"}, "bader_charges_e": {"F99": -0.77, "H100": 0.77}, "homo_lumo_gap_eV": {"r²SCAN+rVV10": 9.72, "HSE06-D3(BJ)": 10.73}}, {"state": "the second arriving gas", "is": "a molecule of NH₃", "lengths_Å": {"N101–H102": 1.01}, "stiff_vibrations_per_cm": [1663, 1665, 3449, 3570, 3574], "bonded_neighbours_Å": {"N101": "H103 1.01, H102 1.01, H104 1.01", "H102": "N101 1.01"}, "bader_charges_e": {"N101": -1.23, "H102": 0.41}, "homo_lumo_gap_eV": {"r²SCAN+rVV10": 6.21, "HSE06-D3(BJ)": 6.75}}, {"state": "the adsorbed complex", "is": "a minimum off the path, the lowest that was found with the gas whole, which may lie at another site", "energy_eV": -1.64, "lengths_Å": {"N101–H100": 1.26, "F99–H100": 1.17, "N101–H102": 1.02, "F99–H98": 1.69, "F99–H96": 2.0}, "stiff_vibrations_per_cm": [1357, 1475, 1503, 1661, 1684, 3391, 3493, 3550], "bonded_neighbours_Å": {"H96": "O80 0.97", "H98": "O68 0.98", "F99": "H100 1.17", "H100": "F99 1.17, N101 1.26", "N101": "H104 1.02, H103 1.02, H102 1.02, H100 1.26", "H102": "N101 1.02"}, "bader_charges_e": {"H96": 0.68, "H98": 0.69, "F99": -0.8, "H100": 0.65, "N101": -1.26, "H102": 0.51, "sum over the atoms from the gas": 0.03}, "gap_eV": {"r²SCAN+rVV10": 5.84, "HSE06-D3(BJ)": 6.97}, "dipole_e_Å": -0.61}, {"state": "the path's start", "is": "a minimum", "energy_eV": -1.66, "lengths_Å": {"Si79–F99": 1.62, "N101–H100": 1.02, "O70–H102": 1.6, "F99–H100": 2.85, "N101–H102": 1.07, "Si79–O70": 1.78}, "bonded_neighbours_Å": {"O70": "Si72 1.60, Si79 1.78", "Si79": "F94 1.60, F99 1.62, F97 1.63, F95 1.67, O70 1.78", "F99": "Si79 1.62", "H100": "N101 1.02", "N101": "H103 1.02, H104 1.02, H100 1.02, H102 1.07", "H102": "N101 1.07"}, "bader_charges_e": {"O70": -1.58, "Si79": 3.31, "F99": -0.84, "H100": 0.55, "N101": -1.31, "H102": 0.59, "sum over the atoms from the gas": 0.04}, "gap_eV": {"r²SCAN+rVV10": 5.64, "HSE06-D3(BJ)": 6.78}, "dipole_e_Å": -0.7}, {"state": "the saddle", "is": "a saddle", "energy_eV": -1.18, "lengths_Å": {"Si79–F99": 1.56, "N101–H100": 1.02, "O70–H102": 1.03, "F99–H100": 2.72, "N101–H102": 1.62, "Si79–O70": 2.63}, "angles_deg": {"H100–F99–Si79": 138, "O70–Si79–F99": 73, "F99–H100–N101": 95, "H102–N101–H100": 110, "N101–H102–O70": 177, "Si79–O70–H102": 104}, "stiff_vibrations_per_cm": [1327, 1654, 1662, 2585, 3445, 3558, 3567], "bonded_neighbours_Å": {"O70": "H102 1.03, Si72 1.61", "Si79": "F99 1.56, F97 1.56, F94 1.57, F95 1.58", "F99": "Si79 1.56", "H100": "N101 1.02", "N101": "H103 1.01, H104 1.02, H100 1.02", "H102": "O70 1.03"}, "bader_charges_e": {"O70": -1.5, "Si79": 3.29, "F99": -0.83, "H100": 0.47, "N101": -1.28, "H102": 0.66}, "gap_eV": {"r²SCAN+rVV10": 5.61, "HSE06-D3(BJ)": 6.75}, "dipole_e_Å": -0.52}, {"state": "the path's end", "is": "a minimum", "energy_eV": -1.19, "lengths_Å": {"Si79–F99": 1.56, "N101–H100": 1.02, "O70–H102": 1.02, "F99–H100": 2.64, "N101–H102": 1.65, "Si79–O70": 2.93}, "stiff_vibrations_per_cm": [1656, 1662, 2730, 3446, 3560, 3567], "bonded_neighbours_Å": {"O70": "H102 1.02, Si72 1.61", "Si79": "F99 1.56, F97 1.56, F95 1.57, F94 1.57", "F99": "Si79 1.56", "H100": "N101 1.02", "N101": "H103 1.01, H104 1.02, H100 1.02", "H102": "O70 1.02"}, "bader_charges_e": {"O70": -1.51, "Si79": 3.3, "F99": -0.83, "H100": 0.47, "N101": -1.28, "H102": 0.67}, "gap_eV": {"r²SCAN+rVV10": 5.6, "HSE06-D3(BJ)": 6.65}, "dipole_e_Å": -0.51}, {"state": "the surface after the step", "is": "a minimum", "lengths_Å": {"O70–H102": 0.96}, "stiff_vibrations_per_cm": [3862], "bonded_neighbours_Å": {"O70": "H102 0.96, Si72 1.62", "H102": "O70 0.96"}, "bader_charges_e": {"O70": -1.45, "H102": 0.66}, "gap_eV": {"r²SCAN+rVV10": 5.65, "HSE06-D3(BJ)": 6.77}, "band_edges_from_the_vacuum_eV": {"r²SCAN+rVV10": {"highest_filled": -7.6, "lowest_empty": -1.95}, "HSE06-D3(BJ)": {"highest_filled": -8.54, "lowest_empty": -1.77}}, "dipole_e_Å": -0.54}, {"state": "the first leaving gas", "is": "a molecule of NH₃", "lengths_Å": {"N101–H100": 1.01}, "stiff_vibrations_per_cm": [1664, 1665, 3450, 3571, 3574], "bonded_neighbours_Å": {"H100": "N101 1.01", "N101": "H100 1.01, H104 1.01, H103 1.01"}, "bader_charges_e": {"H100": 0.42, "N101": -1.24}, "homo_lumo_gap_eV": {"r²SCAN+rVV10": 6.21, "HSE06-D3(BJ)": 6.76}}, {"state": "the second leaving gas", "is": "a molecule of SiF₄", "lengths_Å": {"Si79–F99": 1.56}, "bonded_neighbours_Å": {"Si79": "F97 1.56, F95 1.56, F94 1.56, F99 1.56", "F99": "Si79 1.56"}, "bader_charges_e": {"Si79": 3.3, "F99": -0.82}, "homo_lumo_gap_eV": {"r²SCAN+rVV10": 10.5, "HSE06-D3(BJ)": 11.51}}]}, "structures": {"about": "Positions in Å of the reacting groups and the atoms that hold them, with the vacuum along +z. The minima and saddles are r²SCAN+rVV10's. The slab is periodic in its plane, so two bonded atoms may be printed a cell apart.", "the path's start": "O70 7.33 6.72 15.57; Si72 6.88 5.59 14.53; Si79 8.83 7.43 16.20; F94 9.12 6.11 17.05; F95 10.18 8.19 16.80; F97 9.45 7.49 14.70; F99 7.90 8.62 16.79; H100 5.29 9.19 15.80; N101 5.19 8.22 16.09; H102 6.10 7.67 15.92; H103 4.95 8.19 17.08; H104 4.45 7.77 15.54", "the saddle": "O70 6.94 6.73 15.50; Si72 6.72 5.53 14.45; Si79 8.77 8.55 16.01; F94 9.41 7.23 16.55; F95 9.84 9.65 16.38; F97 8.68 8.56 14.45; F99 7.46 9.01 16.75; H100 4.77 8.82 16.38; N101 4.73 7.81 16.48; H102 6.08 7.13 15.90; H103 4.63 7.63 17.48; H104 3.88 7.49 16.03", "the path's end": "O70 6.99 6.73 15.52; Si72 6.73 5.54 14.46; Si79 8.88 8.89 16.05; F94 9.58 7.64 16.69; F95 9.80 10.12 16.41; F97 8.84 8.72 14.50; F99 7.48 9.19 16.68; H100 4.87 8.89 16.41; N101 4.80 7.88 16.51; H102 6.16 7.15 15.92; H103 4.67 7.69 17.50; H104 3.94 7.59 16.04"}, "notes_on_the_results": {"doubts": ["At the path's start F99–H100 parted already. No saddle was located for that, and one may lie higher.", "One of the potential's lowest adsorbed complexes reacted as DFT relaxed it, by this step or another, so there may be a way with no barrier."]}, "run_times": ["search for the lowest product with the learned potential PET-MAD and D3(BJ), 4 runs (96 to 104 atoms): 349 to 460 s each on 16 vCPUs (AMD EPYC).", "relaxations with the learned potential PET-MAD and D3(BJ) (98 atoms): 526 s on 8 vCPUs (AMD EPYC).", "search for the step's paths with the learned potential PET-MAD and D3(BJ) (104 atoms): 6,334 s on 16 vCPUs (AMD EPYC).", "starts for a second search with the learned potential PET-MAD and D3(BJ) (104 atoms): 423 s on 8 vCPUs (AMD EPYC).", "searches for saddles and their ends with a learned potential, and not DFT (104 atoms): 191 s on one shared H100.", "single points on a second search's paths with the learned potential PET-MAD and D3(BJ) (104 atoms): 176 s on 4 vCPUs (Intel Xeon).", "first guesses at the step's saddles with the learned potential PET-MAD and D3(BJ) (100 atoms): 238 s on 16 vCPUs (Intel Xeon).", "relaxations with a learned potential, and not DFT (95 atoms): 26 s on one shared H100.", "checks of the proposed structures with the learned potential PET-MAD and D3(BJ) (100 atoms): 47 s on 8 vCPUs (AMD EPYC).", "search for adsorbed complexes with the learned potential PET-MAD and D3(BJ), 2 runs (104 atoms): 811 to 982 s each on 16 vCPUs (Intel Xeon).", "single points of a molecule or a capped cluster in HSE06-D3(BJ), ωB97M-V, r²SCAN+rVV10, in a triple-zeta basis, in PySCF, 10 runs (2 to 15 atoms): 9 to 102 s each on 8 vCPUs (AMD EPYC, Intel Xeon).", "CCSD(T) of a molecule or a capped cluster in a triple-zeta basis, with MP2 in a quadruple-zeta one, in PySCF, 6 runs (2 to 9 atoms): 6 to 68 s each on 8 vCPUs (AMD EPYC, Intel Xeon).", "CCSD(T) of a molecule or a capped cluster in a triple-zeta basis, with MP2 in a quadruple-zeta one, in PySCF, 4 runs (15 atoms): 296 to 386 s each on 16 vCPUs (AMD EPYC, Intel Xeon)."]}